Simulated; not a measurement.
{"formula": "GaAlF6", "space_group": "R-3", "property": "orbital make-up of the electronic states", "method": {"name": "r²SCAN, with Löwdin's projections of the states", "program": "our DFT code", "known_error": "In our tests on 61 crystals, our DFT code and VASP agreed within 0.05 eV on a centre and 1 point on a share nine times in ten, but another choice of orbitals often changes a share by 10 to 60% of itself, and typically moves a centre by 0.1 eV, or by 0.3 for an early metal's d and 0.7 for a metal's p."}, "notes": ["Our DFT code projects the states on free atoms' orbitals, made orthogonal by Löwdin's method, and our own script averages over energy, so counts and shares are approximate.", "A shell's centre is the mean energy of the middle 80% of its filled states, over all its element's atoms, and its marks are the means around their 10% and 90% points. Its count includes its share of the bonds, so a formally empty shell has one too.", "What a shell has below the lowest energy that is counted, as in the 2s bands of N, O and F, is left out, so its count can be short.", "Energies are from the valence-band top, and states are counted down to −12 eV, or −17 for Ga 4s. A shell may have gaps between its marks, so its centre is a mean and needn't be a level. Weight in a distant band can pull a mark far out, and the centre too.", "The shares of the highest filled and the lowest empty state are means over any states that are degenerate with them. Those within 0.3 eV can differ, since a flatter band nearby can outweigh that state.", "The remaining notes are on the crystal's structure and ground state.", "The gap of a halide in r²SCAN is typically 25 to 35% too narrow, by our tests."], "caution": "Some of these results are doubtful; see the notes after them.", "structure": {"cell": {"a": 4.903, "c": 12.792}, "sites": [["Ga", "3a", 0, 0, 0], ["Al", "3b", 0, 0, 0.5], ["F", "18f", 0.0082, 0.3986, 0.2481]], "relaxed_in": "r²SCAN", "starting_structure": "a calculated one from the Alexandria database"}, "values": {"filled_shells": {"Ga 4s": {"electrons_per_atom": 0.4, "centre_eV": -5.54, "lower_mark_eV": -6.1, "upper_mark_eV": -4.1}, "Ga 4p": {"electrons_per_atom": 0.6, "centre_eV": -3.32, "lower_mark_eV": -4.5, "upper_mark_eV": -1.7}, "Al 3p": {"electrons_per_atom": 0.5, "centre_eV": -3.07, "lower_mark_eV": -4.7, "upper_mark_eV": -1.7}, "F 2p": {"electrons_per_atom": 5.6, "centre_eV": -1.6, "lower_mark_eV": -4.3, "upper_mark_eV": -0.3}}, "shares_within_0.3_eV_of_the_valence_band_top_percent": {"F 2p": 99, "the rest": 1}, "shares_within_0.3_eV_of_the_conduction_band_bottom_percent": {"Ga 4s": 48, "F 2p": 8, "Al 3p": 2, "Ga 4p": 2, "the rest": 40}, "shares_of_the_highest_filled_state_percent": {"F 2p": 100}, "shares_of_the_lowest_empty_state_percent": {"Ga 4s": 50, "F 2p": 6, "the rest": 43}}, "ground_state": {"method": "r²SCAN", "program": "our DFT code", "energy_above_hull_meV_per_atom": 4, "magnetic_order": "none"}, "notes_on_the_results": {"notes": ["The rest of the states lies in shells that aren't named, such as most elements' outer s, or in no orbital, as between the atoms. At the conduction-band bottom it is so large that the named shells are a poor description."]}, "run_times": {"this_property": ["Our DFT code, r²SCAN single point with density of states (8 atoms, 6×6×6 k-mesh, 14×14×14 k-mesh for the density of states): 8 s on 16 vCPUs (AMD EPYC)."]}}